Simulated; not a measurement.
{"formula": "SbTeCl", "space_group": "P6_3mc", "property": "orbital make-up of the electronic states", "method": {"name": "r²SCAN+rVV10, with Löwdin's projections of the states", "program": "our DFT code", "known_error": "In our tests on 61 crystals, our DFT code and VASP agreed within 0.05 eV on a centre and 1 point on a share nine times in ten, but another choice of orbitals often changes a share by 10 to 60% of itself, and typically moves a centre by 0.1 eV, or by 0.3 for an early metal's d and 0.7 for a metal's p."}, "notes": ["Our DFT code projects the states on free atoms' orbitals, made orthogonal by Löwdin's method, and our own script averages over energy, so counts and shares are approximate.", "A shell's centre is the mean energy of the middle 80% of its filled states, over all its element's atoms, and its marks are the means around their 10% and 90% points. Its count includes its share of the bonds, so a formally empty shell has one too.", "Energies are from the valence-band top, and states are counted down to −17 eV. A shell may have gaps between its marks, so its centre is a mean and needn't be a level. Weight in a distant band can pull a mark far out, and the centre too.", "The shares of the highest filled and the lowest empty state are means over any states that are degenerate with them. Those within 0.3 eV can differ, since a flatter band nearby can outweigh that state.", "The rest of the states lies in shells that aren't named, such as most elements' outer s, or in no orbital, as between the atoms.", "These states are calculated without spin–orbit coupling, which would split Sb 5p and Te 5p.", "The remaining notes are on the crystal's structure and ground state.", "The gap in r²SCAN+rVV10 is typically 20 to 30% too narrow, by our tests.", "With spin–orbit coupling a gap in r²SCAN+rVV10 is usually too narrow, so it needn't be nearer the real one than the gap without."], "structure": {"cell": {"a": 4.148, "c": 12.564}, "sites": [["Sb", "2b", "1/3", "2/3", 0], ["Te", "2b", "1/3", "2/3", 0.3634], ["Cl", "2a", 0, 0, 0.1337]], "relaxed_in": "r²SCAN+rVV10", "starting_structure": "a calculated one from the Alexandria database"}, "values": {"filled_shells": {"Sb 5s": {"electrons_per_atom": 2.0, "centre_eV": -8.34, "lower_mark_eV": -12.0, "upper_mark_eV": -1.2}, "Sb 5p": {"electrons_per_atom": 2.5, "centre_eV": null, "lower_mark_eV": null, "upper_mark_eV": -1.2}, "Te 5s": {"electrons_per_atom": 1.9, "centre_eV": -10.89, "lower_mark_eV": -12.3, "upper_mark_eV": -6.7}, "Te 5p": {"electrons_per_atom": 4.1, "centre_eV": -2.41, "lower_mark_eV": -5.8, "upper_mark_eV": -0.9}, "Cl 3p": {"electrons_per_atom": 5.5, "centre_eV": -3.16, "lower_mark_eV": -4.7, "upper_mark_eV": -1.3}}, "shares_within_0.3_eV_of_the_valence_band_top_percent": {"Te 5p": 47, "Cl 3p": 17, "Sb 5p": 17, "Sb 5s": 15, "Te 5s": 2, "the rest": 2}, "shares_within_0.3_eV_of_the_conduction_band_bottom_percent": {"Sb 5p": 60, "Te 5p": 17, "Te 5s": 10, "Sb 5s": 3, "Cl 3p": 2, "the rest": 8}, "shares_of_the_highest_filled_state_percent": {"Te 5p": 51, "Cl 3p": 19, "Sb 5s": 17, "Sb 5p": 10, "the rest": 3}, "shares_of_the_lowest_empty_state_percent": {"Sb 5p": 66, "Te 5s": 12, "Te 5p": 10, "Sb 5s": 3, "the rest": 9}}, "ground_state": {"method": "r²SCAN+rVV10", "program": "our DFT code", "energy_above_hull_meV_per_atom": 4, "magnetic_order": "none"}, "notes_on_the_results": {"notes": ["Part of Sb 5p lies far down, among the s bands, which pull its lower mark down to −10.0 eV, and can pull its centre too, which comes out at −3.88 eV, so neither is given as a value."]}, "run_times": {"this_property": ["Our DFT code, r²SCAN+rVV10 single point with density of states (6 atoms, 147 k-points, 1,280-point k-mesh for the density of states): 14 s on 16 vCPUs (Intel Xeon)."]}}